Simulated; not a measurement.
{"formula": "CaCo(AsO4)F", "space_group": "C2/c", "property": "refractive index and optical absorption", "method": {"name": "r²SCAN+U by independent particles, moved to HSE06's gap, without excitons, local fields, phonons or spin–orbit coupling", "program": "dft", "known_error": "We have no test on magnets, and in our tests on 54 other crystals with direct gaps over 1.2 eV, it missed the refractive index measured below the gap by 3% on average."}, "notes": ["In a magnet one shift for all transitions is crude, and those within an ion's own shell, which colour many such crystals, are missing.", "The onsets share the error of HSE06's gap. In our tests on 44 magnetic insulators of 3d metals, HSE06 missed the measured gap, mostly an edge of absorption, by 0.7 eV on average, and was usually too wide.", "The remaining notes are on the crystal's structure and ground state.", "In our tests on oxides, the gap in r²SCAN with a U missed measured ones by 0.5 eV on average, and was about as often too wide as too narrow.", "r²SCAN+U can choose the wrong magnetic order, or give one to a crystal that really has none."], "values": {"refractive_index_at_long_wavelengths": 1.76, "electronic_permittivity": 3.09, "refractive_index_at_589_nm": 1.78, "refractive_index_at_589_nm_by_polarisation": {"perpendicular to the ab plane": 1.77, "along a": 1.78, "along b": 1.81}, "birefringence_at_long_wavelengths": 0.038, "birefringence_at_589_nm": 0.041, "abbe_number": 47, "onset_of_direct_absorption_at_1_per_μm_eV": 5.19, "onset_above_band_gap_eV": 0.79, "onset_of_direct_absorption_at_10_per_μm_eV": 6.02, "direct_absorption_at_589_nm_per_μm": 0, "efficiency_of_an_ideal_solar_cell_0.5_μm_thick_by_direct_absorption_percent": 0.0}, "structure": {"cell": {"a": 6.726, "b": 9.038, "c": 7.147, "beta": 114.42}, "sites": [["Ca", "4e", 0, 0.3366, 0.25], ["Co", "4a", 0, 0, 0], ["As", "4e", 0, 0.6808, 0.25], ["O", "8f", 0.116, 0.2157, 0.6241], ["O", "8f", 0.1771, 0.4367, 0.9254], ["F", "4e", 0, 0.0918, 0.25]], "relaxed_in": "r²SCAN+U (U = 2.3 eV on Co)", "starting_structure": "a calculated one from the Open Quantum Materials Database"}, "ground_state": {"method": "r²SCAN+U", "program": "dft", "energy_above_hull_meV_per_atom": 0, "magnetic_order": "antiferromagnetic"}, "notes_on_the_results": {"notes": ["Every transition is moved up by 0.88 eV, which makes the least direct gap 4.41 eV, as in HSE06. That is also its band gap.", "The transition across r²SCAN+U's least direct gap is forbidden or nearly so: its Kane energy 2|p|²/m is under 0.01 eV. The first transition at that point whose mean Kane energy is 1 eV or more lies 1.79 eV higher.", "Direct absorption that is under 1 per μm, but can still matter in a thick piece, begins at the least direct gap of 4.41 eV.", "Some polarisation reaches 1 per μm at 5.10 eV, and at 5.51 eV all of them do, a spread of 0.42 eV. The first polarisation lies at 14° from a and the last at 6° from c, 85° apart.", "Up to 11 eV, the mean ε₂, smoothed by 0.1 eV, has a peak of 2.4 at 8.3 eV."]}, "run_times": {"this_property": ["HSE06 single point with band energies (32 atoms, 20 k-points, bands at 6 k-points, spin-polarised): 91 s on 16 vCPUs (AMD EPYC).", "r²SCAN+U single point with independent-particle optics (32 atoms, 96 k-points, 275 bands, k·p interpolation between the k-points, spin-polarised): 2.7 min on 16 vCPUs (AMD EPYC).", "r²SCAN+U single point with independent-particle optics (32 atoms, 96 k-points, 1 k-point for the optics, 93 empty bands, spin-polarised): 87 s on 16 vCPUs (AMD EPYC).", "Together these used 91 vCPU-minutes."]}}